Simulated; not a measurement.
{"formula": "Ca3Cu4Zn4", "space_group": "Immm", "property": "electric field gradients and quadrupole couplings", "method": {"name": "r²SCAN", "program": "dft", "known_error": "In our tests on 74 crystals, 83 quadrupole couplings of various elements lay typically 10% from the measured ones, and within 25% four times in five, though small ones can be far off."}, "notes": ["The gradients are for atoms at rest. Vzz is the tensor's principal value of largest size. A coupling is the size of eQVzz/h, for the isotope's tabulated quadrupole moment Q (Stone, IAEA, INDC(NDS)-0833, 2021). A site's number counts its element's sites in the structure's order."], "caution": "Some of these results are doubtful; see the notes after them.", "values": {"sites": {"Ca1": {"Vzz_1e21_V_per_m2": -1.48, "asymmetry": 0.04, "isotope": "43Ca", "quadrupole_coupling_size_MHz": 1.46, "highest_NQR_line_MHz": 0.314}, "Ca2": {"Vzz_1e21_V_per_m2": 1.14, "asymmetry": 0.73, "isotope": "43Ca", "quadrupole_coupling_size_MHz": 1.13, "highest_NQR_line_MHz": 0.228}, "Cu1": {"Vzz_1e21_V_per_m2": 3.5, "asymmetry": 0.24, "Vzz_axis": "along a", "isotope": "63Cu", "quadrupole_coupling_size_MHz": 18.6, "highest_NQR_line_MHz": 9.4}, "Cu2": {"Vzz_1e21_V_per_m2": -1.23, "asymmetry": 0.74, "Vzz_axis": "along c (towards a neighbouring Zn)", "isotope": "63Cu", "quadrupole_coupling_size_MHz": 6.55, "highest_NQR_line_MHz": 3.56}, "Zn1": {"Vzz_1e21_V_per_m2": 0.62, "asymmetry": 0.12, "isotope": "67Zn", "quadrupole_coupling_size_MHz": 1.83, "highest_NQR_line_MHz": 0.546}, "Zn2": {"Vzz_1e21_V_per_m2": 6.61, "asymmetry": 0.41, "isotope": "67Zn", "quadrupole_coupling_size_MHz": 19.5, "highest_NQR_line_MHz": 5.67}}}, "structure": {"cell": {"a": 3.976, "b": 4.157, "c": 25.388}, "sites": [["Ca", "2a", 0, 0, 0], ["Ca", "4j", 0.5, 0, 0.3523], ["Cu", "4i", 0, 0, 0.4522], ["Cu", "4j", 0.5, 0, 0.1937], ["Zn", "4i", 0, 0, 0.2511], ["Zn", "4j", 0.5, 0, 0.0977]], "relaxed_in": "r²SCAN", "starting_structure": "a calculated one from the Alexandria database"}, "ground_state": {"method": "r²SCAN", "program": "dft", "energy_above_hull_meV_per_atom": 49, "magnetic_order": "none"}, "notes_on_the_results": {"notes": ["At Cu2, a coarser mesh of k-points changes the gradient by 23%.", "By Löwdin's projections, Cu1's d orbitals hold 9.81 electrons, and dxy + dx²−y² − (dxz + dyz)/2 − dz² is −0.02, with z along the axis of Vzz; Cu2's d orbitals hold 9.81 electrons, and dxy + dx²−y² − (dxz + dyz)/2 − dz² is 0.00, with z along the axis of Vzz. These counts move charge from anions to cations, so they compare only between sites with like neighbours, and to about 0.03 electron. A positive imbalance makes Vzz more positive, but uneven p orbitals, which aren't counted, often outweigh it.", "At Ca1, Ca2, Zn1 and Zn2, a coarser mesh of k-points may change the gradient by up to a quarter, or by 0.04 × 10²¹ V/m² where it is small.", "The remaining notes are on the crystal's structure and ground state.", "Another structure of this formula, one from Alexandria in space group I-43m, lies 23 meV per atom below the crystal."]}, "run_times": {"this_property": ["r²SCAN single point with electric field gradients, 2 runs (11 atoms): 14 s (560 k-points) and 20 s (960 k-points) on 16 vCPUs (AMD EPYC).", "r²SCAN single point (11 atoms, 560 k-points): 21 s on 16 vCPUs (AMD EPYC).", "Together these used 15 vCPU-minutes."]}}